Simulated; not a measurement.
{"formula": "BaReO4F", "space_group": "C2/m", "property": "band gap", "method": {"name": "HSE06, without phonons or spin–orbit coupling, but for the values that name the coupling", "program": "dft"}, "notes": ["The change that spin–orbit coupling makes to the gap is from HSE06 made self-consistent with it.", "Coordinates of k are in the reciprocal axes of the conventional cell."], "caution": "The crystal's structure or ground state is in some doubt; see the notes after the results.", "structure": {"cell": {"a": 9.132, "b": 8.376, "c": 7.603, "beta": 98.02}, "sites": [["Ba", "4i", 0.1923, 0, 0.165], ["Re", "4i", 0.3336, 0, 0.7373], ["O", "4i", 0.2244, 0, 0.5322], ["O", "4i", 0.4869, 0, 0.3087], ["O", "8j", 0.1753, 0.3274, 0.1371], ["F", "4i", 0.0824, 0, 0.8336]], "relaxed_in": "r²SCAN", "starting_structure": "a calculated one from the Alexandria database"}, "values": {"band_gap_eV": 5.53, "gap_type": "direct", "valence_top_at": "zone-boundary point k = (0, 0, 0.5)", "conduction_bottom_at": "zone-boundary point k = (0, 0, 0.5)", "least_direct_gap_eV": 5.53, "band_gap_with_spin_orbit_eV": 5.49, "least_direct_gap_with_spin_orbit_eV": 5.49}, "ground_state": {"method": "r²SCAN", "program": "dft", "energy_above_hull_meV_per_atom": 80, "band_gap_eV": 4.4, "band_gap_with_spin_orbit_eV": 4.35, "magnetic_order": "none"}, "notes_on_the_results": {"notes": ["The valence bands are as high at a point near k = (0.25, 0, −0.33), to within 0.01 eV.", "The remaining notes are on the crystal's structure and ground state.", "The crystal's relaxation moved far from the starting structure."], "on_the_method": {"known_error": "In our tests on 35 oxides of early transition metals to which it gave over 4 eV, HSE06's gap was always wider than the measured one, mostly an edge of absorption, by 1.0 eV on average."}}, "run_times": {"this_property": ["HSE06 single point with band energies, 2 runs (14 atoms, 18 k-points): 8 s (bands at 1 k-point) and 12 s (bands at 5 k-points) on 16 vCPUs (Intel Xeon).", "HSE06+SOC single point with band energies (14 atoms, 18 k-points, bands at 1 k-point): 80 s on 16 vCPUs (Intel Xeon).", "Together these used 27 vCPU-minutes."]}}